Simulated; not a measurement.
{"formula": "Au2S", "space_group": "P4/nmm", "property": "orbital make-up of the electronic states", "method": {"name": "r²SCAN+rVV10, with Löwdin's projections of the states", "program": "our DFT code", "known_error": "In our tests on 61 crystals, our DFT code and VASP agreed within 0.05 eV on a centre and 1 point on a share nine times in ten, but another choice of orbitals often changes a share by 10 to 60% of itself, and typically moves a centre by 0.1 eV, or by 0.3 for an early metal's d and 0.7 for a metal's p."}, "notes": ["Our DFT code projects the states on free atoms' orbitals, made orthogonal by Löwdin's method, and our own script averages over energy, so counts and shares are approximate.", "A shell's centre is the mean energy of the middle 80% of its filled states, over all its element's atoms, and its marks are the means around their 10% and 90% points. Its count includes its share of the bonds, so a formally empty shell has one too.", "Energies are from the Fermi level, and states are counted down to −12 eV, or −17 for S 3p. A shell may have gaps between its marks, so its centre is a mean and needn't be a level. Weight in a distant band can pull a mark far out, and the centre too.", "Densities of states are of both spins, and are converged to about 5%, except beside narrow peaks and in dips. Those at the Fermi level are averaged over about 0.1 eV, so beside a steep edge they take in its tail.", "The rest of the states lies in shells that aren't named, such as most elements' outer s, or in no orbital, as between the atoms. Most metals' empty p shells aren't projected on, so their neighbours' counts and shares take in part of that weight.", "These states are calculated without spin–orbit coupling, which would split Au 5d."], "caution": "The crystal's structure or ground state is in some doubt; see the notes after the results.", "structure": {"origin_choice": 2, "cell": {"a": 5.739, "c": 4.095}, "sites": [["Au", "4d", 0, 0, 0], ["S", "2c", 0.25, 0.25, 0.3104]], "relaxed_in": "r²SCAN+rVV10", "starting_structure": "a guess, made by putting other elements into another crystal's structure, and relaxing or resizing it with learned potentials"}, "values": {"filled_shells": {"Au 5d": {"electrons_per_atom": 9.6, "centre_eV": -4.05, "lower_mark_eV": -6.2, "upper_mark_eV": -2.3}, "S 3p": {"electrons_per_atom": 4.6, "centre_eV": -4.64, "lower_mark_eV": -7.5, "upper_mark_eV": -1.5}}, "states_at_the_fermi_level_per_eV_per_atom": 0.006, "mean_states_per_eV_per_atom_in_ranges_from_the_fermi_level": {"−1.5 to 0 eV": 0.28, "−0.3 to 0 eV": 0.047, "0 to 0.3 eV": 0.002, "0 to 1.5 eV": 0.049}, "shares_at_the_fermi_level_percent": {"Au 5d": 52, "S 3p": 27, "the rest": 22}, "states_at_the_fermi_level_per_eV_per_atom_of_its_element": {"Au 5d": 0.004, "S 3p": 0.005}}, "ground_state": {"method": "r²SCAN+rVV10", "program": "our DFT code", "energy_above_hull_meV_per_atom": 124, "magnetic_order": "none"}, "notes_on_the_results": {"notes": ["Within 1.5 eV of the Fermi level the density of states, per eV and atom and averaged over about 0.1 eV, is highest (0.67) at the lower end of that range. Within 1.5 eV of the Fermi level it is lowest (0.002) at +0.15 eV.", "The remaining notes are on the crystal's structure and ground state.", "The crystal's relaxation moved far from the starting structure.", "The crystal's relaxation began in space group P2_1/m with 6 atoms in the primitive cell, and ended within 0.03 Å of the higher symmetry of space group P4/nmm.", "Another structure of this formula, a measured one (COD 1510461) in space group Pn-3m, lies 97 meV per atom below the crystal.", "The ground state's bands, in r²SCAN+rVV10, touch or overlap only slightly, and that functional can close a real gap."]}, "run_times": {"this_property": ["Our DFT code, r²SCAN+rVV10 single point with density of states (6 atoms, 324 k-points, 2,304-point k-mesh for the density of states): 18 s on 16 vCPUs (AMD EPYC)."]}}